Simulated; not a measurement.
{"series": "on α-cristobalite SiO₂(101) with 4.9 single silanols per nm²: first Sn(NMe₂)₄ binds at O–H and loses NMe₂ as HNMe₂; and in this step the radical R takes a hydrogen from the grafted group's NMe₂", "what_changes": "the radical R", "about": "These values are gathered from the members' own records, and the series may have further members that aren't given here. A pair of members is compared in the methods that have both. The methods disagree on it if two put it in opposite orders, each by more than any stated margin, and it's otherwise too close to tell if one is within that margin. Signs are counted likewise. A percentage is null where the mean size is within the margin. Agreement between methods doesn't show that they're right.", "quantities": [{"quantity": "the barrier from the lowest earlier minimum on the surface to the saddle, in eV", "methods_and_checks": [{"for": ["H", "O", "OH"], "about": "Plane-wave PAW DFT on slabs in the DFT code, with no zero-point terms. A learned potential proposed the structures, r²SCAN+rVV10 converged them, and any other method is a single point on those. This sort of step hasn't been checked against measurements. Where 17 of our saddles' energies from the gas were set against experiments, mostly for small molecules on silicon and metals, r²SCAN+rVV10 was off by 0.38 eV on average (70% of their mean size), and too low in 16. On the same structures the error was 0.30 eV (55%) in rev-vdW-DF2, 0.28 eV (51%) in RPBE. RPBE has no dispersion term, so can put a state that dispersion binds, as it does a large adsorbed molecule, far too high. The methods' agreement is therefore also counted without it."}, {"for": ["NH₂"], "about": "Plane-wave PAW DFT on slabs in the DFT code, with no zero-point terms. A learned potential proposed the structures, r²SCAN+rVV10 converged them, and any other method is a single point on those. This sort of step hasn't been checked against measurements. Where 17 of our saddles' energies from the gas were set against experiments, mostly for small molecules on silicon and metals, r²SCAN+rVV10 was off by 0.38 eV on average (70% of their mean size), and too low in 16. On the same structures the error was 0.30 eV (55%) in rev-vdW-DF2, 0.28 eV (51%) in RPBE. RPBE has no dispersion term, so can put a state that dispersion binds, as it does a large adsorbed molecule, far too high. The methods' agreement is therefore also counted without it. A value “on a cluster” is a hybrid's on the slab, corrected to the named method on a cluster that is cut from it, and so isn't independent of that hybrid's."}], "members": [{"member": "H", "note": "A path with no barrier was found."}, {"member": "NH₂", "note": "Its own record lists a doubt. Its radical was aimed by rule, with no wider search. It takes a hydrogen bond from an OH neither at the path's start nor at its top saddle.", "r²SCAN+rVV10": 0.0, "CCSD(T) on a cluster": 0.12, "HSE06-D3(BJ)": 0.02, "rev-vdW-DF2": -0.04, "RPBE": -0.02, "ωB97M-V": 0.1}, {"member": "O", "note": "No path was found."}, {"member": "OH", "note": "Its own record lists a doubt. Its radical was aimed by rule, with no wider search. It takes a hydrogen bond from an OH neither at the path's start nor at its top saddle.", "r²SCAN+rVV10": 0.7, "HSE06-D3(BJ)": 0.69, "rev-vdW-DF2": 0.52, "RPBE": 0.45, "ωB97M-V": 0.8}], "agreement": {"margin": 0.03, "all methods but CCSD(T) on a cluster and RPBE": {"on_each_member's_sign": {"agree": 1, "disagree": 1}, "on_each_pair's_order": {"agree": 1, "disagree": 0}}, "all methods": {"on_each_member's_sign": {"agree": 1, "disagree": 1}, "on_each_pair's_order": {"agree": 1, "disagree": 0}}, "HSE06-D3(BJ) against r²SCAN+rVV10": {"on_each_member's_sign": {"agree": 1, "disagree": 0, "too_close_to_tell": 1}, "on_each_pair's_order": {"agree": 1, "disagree": 0}, "mean_difference": 0.005, "mean_absolute_difference_as_percent_of_the_mean_size": 4.3, "mean_absolute_difference_in_changes_between_members_as_percent_of_their_mean_size": 4.3}, "rev-vdW-DF2 against r²SCAN+rVV10": {"on_each_member's_sign": {"agree": 1, "disagree": 0, "too_close_to_tell": 1}, "on_each_pair's_order": {"agree": 1, "disagree": 0}, "mean_difference": -0.11, "mean_absolute_difference_as_percent_of_the_mean_size": 31.4, "mean_absolute_difference_in_changes_between_members_as_percent_of_their_mean_size": 20.0}, "ωB97M-V against r²SCAN+rVV10": {"on_each_member's_sign": {"agree": 1, "disagree": 0, "too_close_to_tell": 1}, "on_each_pair's_order": {"agree": 1, "disagree": 0}, "mean_difference": 0.1, "mean_absolute_difference_as_percent_of_the_mean_size": 28.6, "mean_absolute_difference_in_changes_between_members_as_percent_of_their_mean_size": 0.0}, "RPBE against r²SCAN+rVV10": {"on_each_member's_sign": {"agree": 1, "disagree": 0, "too_close_to_tell": 1}, "on_each_pair's_order": {"agree": 1, "disagree": 0}, "mean_difference": -0.135, "mean_absolute_difference_as_percent_of_the_mean_size": 38.6, "mean_absolute_difference_in_changes_between_members_as_percent_of_their_mean_size": 32.9}}}, {"quantity": "the largest rise on the whole way from the reactants to the products, any desorption included, in eV", "methods_and_checks": [{"for": ["H", "O", "OH"], "about": "Plane-wave PAW DFT on slabs in the DFT code, with no zero-point terms. A learned potential proposed the structures, r²SCAN+rVV10 converged them, and any other method is a single point on those. This sort of step hasn't been checked against measurements. Where 17 of our saddles' energies from the gas were set against experiments, mostly for small molecules on silicon and metals, r²SCAN+rVV10 was off by 0.38 eV on average (70% of their mean size), and too low in 16. On the same structures the error was 0.30 eV (55%) in rev-vdW-DF2, 0.28 eV (51%) in RPBE. RPBE has no dispersion term, so can put a state that dispersion binds, as it does a large adsorbed molecule, far too high. The methods' agreement is therefore also counted without it."}, {"for": ["NH₂"], "about": "Plane-wave PAW DFT on slabs in the DFT code, with no zero-point terms. A learned potential proposed the structures, r²SCAN+rVV10 converged them, and any other method is a single point on those. This sort of step hasn't been checked against measurements. Where 17 of our saddles' energies from the gas were set against experiments, mostly for small molecules on silicon and metals, r²SCAN+rVV10 was off by 0.38 eV on average (70% of their mean size), and too low in 16. On the same structures the error was 0.30 eV (55%) in rev-vdW-DF2, 0.28 eV (51%) in RPBE. RPBE has no dispersion term, so can put a state that dispersion binds, as it does a large adsorbed molecule, far too high. The methods' agreement is therefore also counted without it. A value “on a cluster” is a hybrid's on the slab, corrected to the named method on a cluster that is cut from it, and so isn't independent of that hybrid's."}], "members": [{"member": "H", "note": "No saddle was found. Its radical was aimed by rule, with no wider search.", "r²SCAN+rVV10": 0.03, "HSE06-D3(BJ)": 0.05, "rev-vdW-DF2": 0.03, "RPBE": 0.0, "ωB97M-V": 0.18}, {"member": "NH₂", "note": "Its own record lists a doubt. Its radical was aimed by rule, with no wider search. It takes a hydrogen bond from an OH neither at the path's start nor at its top saddle.", "r²SCAN+rVV10": 0.6, "CCSD(T) on a cluster": 0.52, "HSE06-D3(BJ)": 0.49, "rev-vdW-DF2": 0.5, "RPBE": 0.0, "ωB97M-V": 0.56}, {"member": "O", "note": "No path was found."}, {"member": "OH", "note": "Its own record lists a doubt. Its radical was aimed by rule, with no wider search. It takes a hydrogen bond from an OH neither at the path's start nor at its top saddle.", "r²SCAN+rVV10": 0.97, "HSE06-D3(BJ)": 0.7, "rev-vdW-DF2": 0.75, "RPBE": 0.45, "ωB97M-V": 0.8}], "agreement": {"margin": 0.03, "all methods but RPBE and CCSD(T) on a cluster": {"on_each_member's_sign": {"agree": 2, "disagree": 0, "too_close_to_tell": 1}, "on_each_pair's_order": {"agree": 3, "disagree": 0}}, "all methods": {"on_each_member's_sign": {"agree": 1, "disagree": 0, "too_close_to_tell": 2}, "on_each_pair's_order": {"agree": 2, "disagree": 0, "too_close_to_tell": 1}}, "HSE06-D3(BJ) against r²SCAN+rVV10": {"on_each_member's_sign": {"agree": 2, "disagree": 0, "too_close_to_tell": 1}, "on_each_pair's_order": {"agree": 3, "disagree": 0}, "mean_difference": -0.12, "mean_absolute_difference_as_percent_of_the_mean_size": 25.0, "mean_absolute_difference_in_changes_between_members_as_percent_of_their_mean_size": 30.9}, "rev-vdW-DF2 against r²SCAN+rVV10": {"on_each_member's_sign": {"agree": 2, "disagree": 0, "too_close_to_tell": 1}, "on_each_pair's_order": {"agree": 3, "disagree": 0}, "mean_difference": -0.107, "mean_absolute_difference_as_percent_of_the_mean_size": 20.0, "mean_absolute_difference_in_changes_between_members_as_percent_of_their_mean_size": 23.4}, "ωB97M-V against r²SCAN+rVV10": {"on_each_member's_sign": {"agree": 2, "disagree": 0, "too_close_to_tell": 1}, "on_each_pair's_order": {"agree": 3, "disagree": 0}, "mean_difference": -0.02, "mean_absolute_difference_as_percent_of_the_mean_size": 22.5, "mean_absolute_difference_in_changes_between_members_as_percent_of_their_mean_size": 34.0}, "RPBE against r²SCAN+rVV10": {"on_each_member's_sign": {"agree": 1, "disagree": 0, "too_close_to_tell": 2}, "on_each_pair's_order": {"agree": 2, "disagree": 0, "too_close_to_tell": 1}, "mean_difference": -0.383, "mean_absolute_difference_as_percent_of_the_mean_size": 71.9, "mean_absolute_difference_in_changes_between_members_as_percent_of_their_mean_size": 60.6}}}, {"quantity": "the saddle's energy from the gas, in eV", "methods_and_checks": [{"for": ["H", "O", "OH"], "about": "Plane-wave PAW DFT on slabs in the DFT code, with no zero-point terms. A learned potential proposed the structures, r²SCAN+rVV10 converged them, and any other method is a single point on those. This sort of step hasn't been checked against measurements. Where 17 of our saddles' energies from the gas were set against experiments, mostly for small molecules on silicon and metals, r²SCAN+rVV10 was off by 0.38 eV on average (70% of their mean size), and too low in 16. On the same structures the error was 0.30 eV (55%) in rev-vdW-DF2, 0.28 eV (51%) in RPBE. RPBE has no dispersion term, so can put a state that dispersion binds, as it does a large adsorbed molecule, far too high. The methods' agreement is therefore also counted without it."}, {"for": ["NH₂"], "about": "Plane-wave PAW DFT on slabs in the DFT code, with no zero-point terms. A learned potential proposed the structures, r²SCAN+rVV10 converged them, and any other method is a single point on those. This sort of step hasn't been checked against measurements. Where 17 of our saddles' energies from the gas were set against experiments, mostly for small molecules on silicon and metals, r²SCAN+rVV10 was off by 0.38 eV on average (70% of their mean size), and too low in 16. On the same structures the error was 0.30 eV (55%) in rev-vdW-DF2, 0.28 eV (51%) in RPBE. RPBE has no dispersion term, so can put a state that dispersion binds, as it does a large adsorbed molecule, far too high. The methods' agreement is therefore also counted without it. A value “on a cluster” is a hybrid's on the slab, corrected to the named method on a cluster that is cut from it, and so isn't independent of that hybrid's."}], "members": [{"member": "H", "note": "A path with no barrier was found."}, {"member": "NH₂", "note": "Its own record lists a doubt. Its radical was aimed by rule, with no wider search. It takes a hydrogen bond from an OH neither at the path's start nor at its top saddle.", "CCSD(T) on a cluster": 0.13, "HSE06-D3(BJ)": -0.08, "rev-vdW-DF2": -0.32, "RPBE": -0.11, "ωB97M-V": 0.1}, {"member": "O", "note": "No path was found."}, {"member": "OH", "note": "Its own record lists a doubt. Its radical was aimed by rule, with no wider search. It takes a hydrogen bond from an OH neither at the path's start nor at its top saddle.", "r²SCAN+rVV10": -1.54, "HSE06-D3(BJ)": -1.24, "rev-vdW-DF2": -1.65, "RPBE": -1.01, "ωB97M-V": -1.18}]}, {"quantity": "the adsorption energy, in eV", "methods_and_checks": [{"for": ["H", "OH"], "about": "Plane-wave PAW DFT on slabs in the DFT code, with no zero-point terms. A learned potential proposed the structures, r²SCAN+rVV10 converged them, and any other method is a single point on those. This sort of step hasn't been checked against measurements. Where 17 of our saddles' energies from the gas were set against experiments, mostly for small molecules on silicon and metals, r²SCAN+rVV10 was off by 0.38 eV on average (70% of their mean size), and too low in 16. On the same structures the error was 0.30 eV (55%) in rev-vdW-DF2, 0.28 eV (51%) in RPBE. RPBE has no dispersion term, so can put a state that dispersion binds, as it does a large adsorbed molecule, far too high. The methods' agreement is therefore also counted without it."}, {"for": ["NH₂"], "about": "Plane-wave PAW DFT on slabs in the DFT code, with no zero-point terms. A learned potential proposed the structures, r²SCAN+rVV10 converged them, and any other method is a single point on those. This sort of step hasn't been checked against measurements. Where 17 of our saddles' energies from the gas were set against experiments, mostly for small molecules on silicon and metals, r²SCAN+rVV10 was off by 0.38 eV on average (70% of their mean size), and too low in 16. On the same structures the error was 0.30 eV (55%) in rev-vdW-DF2, 0.28 eV (51%) in RPBE. RPBE has no dispersion term, so can put a state that dispersion binds, as it does a large adsorbed molecule, far too high. The methods' agreement is therefore also counted without it. A value “on a cluster” is a hybrid's on the slab, corrected to the named method on a cluster that is cut from it, and so isn't independent of that hybrid's."}], "members": [{"member": "H", "note": "Its radical was aimed by rule, with no wider search.", "r²SCAN+rVV10": -0.12, "HSE06-D3(BJ)": 0.05, "rev-vdW-DF2": -0.18, "RPBE": 0.0, "ωB97M-V": 0.18}, {"member": "NH₂", "note": "Its own record lists a doubt. Its radical was aimed by rule, with no wider search. It takes a hydrogen bond from an OH neither at the path's start nor at its top saddle.", "CCSD(T) on a cluster": 0.02, "HSE06-D3(BJ)": -0.1, "rev-vdW-DF2": -0.28, "RPBE": -0.09, "ωB97M-V": -0.01}, {"member": "OH", "note": "Its own record lists a doubt. Its radical was aimed by rule, with no wider search. It takes a hydrogen bond from an OH neither at the path's start nor at its top saddle. In its adsorbed state the surface is already a radical, so the gas has begun to react.", "r²SCAN+rVV10": -2.25, "HSE06-D3(BJ)": -1.93, "rev-vdW-DF2": -2.17, "RPBE": -1.46, "ωB97M-V": -1.97}]}, {"quantity": "the reaction energy, in eV", "methods_and_checks": [{"for": ["H", "O", "OH"], "about": "Plane-wave PAW DFT on slabs in the DFT code, with no zero-point terms. A learned potential proposed the structures, r²SCAN+rVV10 converged them, and any other method is a single point on those. This sort of step hasn't been checked against measurements. Where 17 of our saddles' energies from the gas were set against experiments, mostly for small molecules on silicon and metals, r²SCAN+rVV10 was off by 0.38 eV on average (70% of their mean size), and too low in 16. On the same structures the error was 0.30 eV (55%) in rev-vdW-DF2, 0.28 eV (51%) in RPBE. RPBE has no dispersion term, so can put a state that dispersion binds, as it does a large adsorbed molecule, far too high. The methods' agreement is therefore also counted without it."}, {"for": ["NH₂"], "about": "Plane-wave PAW DFT on slabs in the DFT code, with no zero-point terms. A learned potential proposed the structures, r²SCAN+rVV10 converged them, and any other method is a single point on those. This sort of step hasn't been checked against measurements. Where 17 of our saddles' energies from the gas were set against experiments, mostly for small molecules on silicon and metals, r²SCAN+rVV10 was off by 0.38 eV on average (70% of their mean size), and too low in 16. On the same structures the error was 0.30 eV (55%) in rev-vdW-DF2, 0.28 eV (51%) in RPBE. RPBE has no dispersion term, so can put a state that dispersion binds, as it does a large adsorbed molecule, far too high. The methods' agreement is therefore also counted without it. A value “on a cluster” is a hybrid's on the slab, corrected to the named method on a cluster that is cut from it, and so isn't independent of that hybrid's."}], "members": [{"member": "H", "note": "Its radical was aimed by rule, with no wider search.", "r²SCAN+rVV10": -0.67, "HSE06-D3(BJ)": -0.49, "rev-vdW-DF2": -0.76, "RPBE": -0.7, "ωB97M-V": -0.53}, {"member": "NH₂", "note": "Its own record lists a doubt. Its radical was aimed by rule, with no wider search. It takes a hydrogen bond from an OH neither at the path's start nor at its top saddle.", "r²SCAN+rVV10": -0.82, "CCSD(T) on a cluster": -0.74, "HSE06-D3(BJ)": -0.82, "rev-vdW-DF2": -0.93, "RPBE": -0.89, "ωB97M-V": -0.81}, {"member": "O", "note": "Its own record lists a doubt.", "r²SCAN+rVV10": -0.71, "HSE06-D3(BJ)": -0.55, "rev-vdW-DF2": -0.76, "RPBE": -0.75, "ωB97M-V": -0.48}, {"member": "OH", "note": "Its own record says why its value may be off, so it's left out here."}], "agreement": {"margin": 0.03, "all methods but RPBE and CCSD(T) on a cluster": {"on_each_member's_sign": {"agree": 3, "disagree": 0}, "on_each_pair's_order": {"agree": 2, "disagree": 1}}, "all methods": {"on_each_member's_sign": {"agree": 3, "disagree": 0}, "on_each_pair's_order": {"agree": 2, "disagree": 1}}, "HSE06-D3(BJ) against r²SCAN+rVV10": {"on_each_member's_sign": {"agree": 3, "disagree": 0}, "on_each_pair's_order": {"agree": 3, "disagree": 0}, "mean_difference": 0.113, "mean_absolute_difference_as_percent_of_the_mean_size": 15.5, "mean_absolute_difference_in_changes_between_members_as_percent_of_their_mean_size": 120.0}, "rev-vdW-DF2 against r²SCAN+rVV10": {"on_each_member's_sign": {"agree": 3, "disagree": 0}, "on_each_pair's_order": {"agree": 2, "disagree": 0, "too_close_to_tell": 1}, "mean_difference": -0.0833, "mean_absolute_difference_as_percent_of_the_mean_size": 11.4, "mean_absolute_difference_in_changes_between_members_as_percent_of_their_mean_size": 40.0}, "ωB97M-V against r²SCAN+rVV10": {"on_each_member's_sign": {"agree": 3, "disagree": 0}, "on_each_pair's_order": {"agree": 2, "disagree": 1}, "mean_difference": 0.127, "mean_absolute_difference_as_percent_of_the_mean_size": 17.3, "mean_absolute_difference_in_changes_between_members_as_percent_of_their_mean_size": 146.7}, "RPBE against r²SCAN+rVV10": {"on_each_member's_sign": {"agree": 3, "disagree": 0}, "on_each_pair's_order": {"agree": 3, "disagree": 0}, "mean_difference": -0.0467, "mean_absolute_difference_as_percent_of_the_mean_size": 6.4, "mean_absolute_difference_in_changes_between_members_as_percent_of_their_mean_size": 26.7}}}]}